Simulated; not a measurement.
{"formula": "TiVMnN", "space_group": "I4mm", "property": "orbital make-up of the electronic states", "method": {"name": "r²SCAN, with Löwdin's projections of the states", "program": "our DFT code", "known_error": "In our tests on 61 crystals, our DFT code and VASP agreed within 0.05 eV on a centre and 1 point on a share nine times in ten, but another choice of orbitals often changes a share by 10 to 60% of itself, and typically moves a centre by 0.1 eV, or by 0.3 for an early metal's d and 0.7 for a metal's p."}, "notes": ["Our DFT code projects the states on free atoms' orbitals, made orthogonal by Löwdin's method, and our own script averages over energy, so counts and shares are approximate.", "A shell's centre is the mean energy of the middle 80% of its filled states, over all its element's atoms, and its marks are the means around their 10% and 90% points. Its count includes its share of the bonds, so a formally empty shell has one too.", "What a shell has below the lowest energy that is counted, as in the 2s bands of N, O and F, is left out, so its count can be short.", "Energies are from the Fermi level, and states are counted down to −12 eV. A shell may have gaps between its marks, so its centre is a mean and needn't be a level. Weight in a distant band can pull a mark far out, and the centre too.", "Densities of states are of both spins, and are converged to about 5%, except beside narrow peaks and in dips. Those at the Fermi level are averaged over about 0.1 eV, so beside a steep edge they take in its tail.", "The rest of the states lies in shells that aren't named, such as most elements' outer s, or in no orbital, as between the atoms. Most metals' empty p shells aren't projected on, so their neighbours' counts and shares take in part of that weight.", "The remaining notes are on the crystal's structure and ground state.", "r²SCAN can give a metal moments that are too large, or that the real one lacks, and can choose the wrong order."], "structure": {"cell": {"a": 3.027, "c": 10.148}, "sites": [["Ti", "2a", 0, 0, 0], ["V", "2a", 0, 0, 0.3106], ["Mn", "2a", 0, 0, 0.6936], ["N", "2a", 0, 0, 0.5065]], "relaxed_in": "r²SCAN", "starting_structure": "a calculated one from the Alexandria database"}, "values": {"filled_shells": {"Ti 3d": {"electrons_per_atom": 2.7, "centre_eV": -2.93, "lower_mark_eV": -6.3, "upper_mark_eV": -0.5}, "V 3d": {"electrons_per_atom": 3.9, "centre_eV": -2.18, "lower_mark_eV": -4.4, "upper_mark_eV": -0.7}, "Mn 3d": {"electrons_per_atom": 5.7, "centre_eV": -2.7, "lower_mark_eV": -4.6, "upper_mark_eV": -1.3}, "N 2p": {"electrons_per_atom": 4.2, "centre_eV": -5.7, "lower_mark_eV": -6.9, "upper_mark_eV": -3.2}}, "states_at_the_fermi_level_per_eV_per_atom": 0.45, "mean_states_per_eV_per_atom_in_ranges_from_the_fermi_level": {"−1.5 to 0 eV": 0.5, "−0.3 to 0 eV": 0.4, "0 to 0.3 eV": 0.43, "0 to 1.5 eV": 0.85}, "shares_at_the_fermi_level_percent": {"Ti 3d": 41, "V 3d": 24, "Mn 3d": 23, "N 2p": 6, "the rest": 6}, "states_at_the_fermi_level_per_eV_per_atom_of_its_element": {"Ti 3d": 0.74, "V 3d": 0.43, "Mn 3d": 0.41, "N 2p": 0.1}}, "ground_state": {"method": "r²SCAN", "program": "our DFT code", "energy_above_hull_meV_per_atom": 97, "magnetic_order": "ferrimagnetic"}, "notes_on_the_results": {"notes": ["Within 1.5 eV of the Fermi level the density of states, per eV and atom and averaged over about 0.1 eV, is highest (1.35) at +0.95 eV. Within 1.5 eV of the Fermi level it is lowest (0.32) at −0.65 eV."]}, "run_times": {"this_property": ["Our DFT code, r²SCAN single point with density of states (4 atoms, 12×12×12 k-mesh, 23×23×23 k-mesh for the density of states, spin-polarised): 28 s on 16 vCPUs (AMD EPYC)."]}}